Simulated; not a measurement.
{"formula": "PtB2S4O16", "space_group": "P-1", "property": "quasiparticle band gap", "method": {"name": "G₀W₀ from r²SCAN with the DFT code's correction for the incomplete basis, without phonons or spin–orbit coupling, but for the values that name the coupling", "program": "The DFT code, with the basis correction from", "known_error": "In our tests on 13 compounds of Ru, Pd, Os, Ir or Pt, G₀W₀ from r²SCAN with the basis correction and the self-energy's diagonal alone missed 8 measured band gaps by 0.1 eV on average (by 13% in the median) and by 0.3 at worst, and was too wide in 5 and too narrow in 3. It lay from 0.12 eV below to 0.54 eV above the 5 measured optical gaps, which excitons can lower, and differed from them by 10% in the median. Spin–orbit coupling was included in those tests. No compound in those tests contains O, or has a measured gap over 2 eV, so the error may be larger here."}, "notes": ["For the gap with spin–orbit coupling, each band edge is moved as the coupling moves it in r²SCAN.", "Excitons absorb light below this gap: by some tens of meV in a covalent semiconductor, by up to several tenths of an eV in an oxide, and by 1 to 4 eV where molecular ions or separate groups, such as NO₂⁻ or VO₄³⁻, hold them.", "Coordinates of k are in the reciprocal axes of the conventional cell."], "caution": "The crystal's structure or ground state is in some doubt; see the notes after the results.", "values": {"band_gap_eV": 5.9, "gap_type": "direct, or nearly so", "valence_top_at": "zone-boundary point k = (0.5, 0, 0.5)", "conduction_bottom_at": "zone-boundary point k = (0.5, 0, 0.5)", "least_direct_gap_eV": 5.9, "numerical_error_eV": 0.25, "quasiparticle_weight_at_valence_top": 0.81, "quasiparticle_weight_at_conduction_bottom": 0.81, "gap_between_the_same_states_in_r²SCAN_eV": 2.92, "gap_between_the_same_states_with_bare_exchange_eV": 13.7, "band_gap_with_spin_orbit_eV": 5.69, "least_direct_gap_with_spin_orbit_eV": 5.69}, "structure": {"cell": {"a": 5.354, "b": 7.218, "c": 7.866, "alpha": 73.12, "beta": 82.62, "gamma": 98.62}, "sites": [["Pt", "1a", 0, 0, 0], ["B", "2i", 0.0966, 0.2844, 0.4789], ["S", "2i", 0.0713, 0.4258, 0.7651], ["S", "2i", 0.2674, 1.031, 0.3193], ["O", "2i", 0.064, 0.0878, 0.2146], ["O", "2i", 0.1113, 0.4421, 0.3099], ["O", "2i", 0.1184, 0.749, 0.1127], ["O", "2i", 0.1704, 0.8197, 0.4523], ["O", "2i", 0.2068, 0.3709, 0.6076], ["O", "2i", 0.2757, 0.1589, 0.4433], ["O", "2i", 0.2608, 0.515, 0.8416], ["O", "2i", 0.5144, 1.0416, 0.2263]], "relaxed_in": "r²SCAN+rVV10", "starting_structure": "a guess, made by putting other elements into another crystal's structure, and relaxing or resizing it with learned potentials"}, "ground_state": {"method": "r²SCAN+rVV10", "program": "dft", "energy_above_hull_meV_per_atom": 6, "band_gap_eV": 2.92, "band_gap_with_spin_orbit_eV": 2.71, "magnetic_order": "none"}, "notes_on_the_results": {"notes": ["G₀W₀ starts from r²SCAN without rVV10, whose gap on this structure is 2.92 eV.", "Other k-points, in another valley or along a flat band, lie so near an edge in energy that whether the gap is direct is too close to tell. Taken at face value, the valence band is about as high at the zone-boundary point k = (−0.5, 0.5, 0.5) as at the zone-boundary point k = (0.5, 0, 0.5), and the conduction band is 0.01 eV higher at the zone-boundary point k = (0, 0, 0.5) than at the zone-boundary point k = (0.5, 0, 0.5).", "On 24 k-points, with the screening and the empty bands cut off at 100 eV, G₀W₀'s gap is an unconverged 6.04 eV between the final edge states. Extrapolating the mesh, from 12 and 24 points, changes that by −0.03 eV. The DFT code's own correction for the incomplete basis, taken from two further runs on that finer mesh, one without it and one with it and with the program's own choice of bands and screening cutoff, changes it by −0.11 eV. The numerical error is about ±0.25 eV, mostly from the basis. The basis's share of that error isn't measured for this crystal, but is taken as 40% of the correction, and at least 0.25 eV.", "G₀W₀ more than doubles r²SCAN's gap, so it depends more than usual on that start. In our tests on 14 such crystals (with an extrapolated basis), a start from HSE06 gave 0.1 to 1.3 eV more, with a median of 0.45.", "The compact d levels of Pt converge very slowly with the basis in GW, so where they form a band edge, the gap rests on the DFT code's correction for that basis, and may be off by a few tenths of an eV. Its accuracy isn't established for Pt, where the error may be larger.", "As is usual, this G₀W₀ takes only the self-energy's diagonal, and linearises the quasiparticle equation. The weights Z are from the runs without the basis correction.", "The DFT code gives the quasiparticle levels and their correction for the basis, and our own scripts extrapolate them in k-points and interpolate them onto a denser mesh of k-points.", "The remaining notes are on the crystal's structure and ground state.", "The crystal's relaxation moved far from the starting structure."]}, "run_times": {"this_property": ["G₀W₀@r²SCAN quasiparticle energies with their ground state, 2 runs (23 atoms, 714 bands, 100 eV screening cutoff): 11 s (12 k-points) and 25 s (24 k-points) on 16 vCPUs (AMD EPYC).", "r²SCAN+rVV10 single point with band energies, 2 runs (23 atoms, 45 k-points): 4 s (bands at 2 k-points) and 6 s (bands at 15 k-points) on 16 vCPUs (AMD EPYC).", "G₀W₀@r²SCAN quasiparticle energies without the basis correction, with their ground state (23 atoms, 24 k-points, 714 bands, 100 eV screening cutoff): 78 s on 4 vCPUs (Intel Xeon).", "G₀W₀@r²SCAN quasiparticle energies with the basis correction, with their ground state (23 atoms, 24 k-points, 437 bands, 100 eV screening cutoff): 79 s on 4 vCPUs (Intel Xeon).", "r²SCAN single point (23 atoms, 45 k-points): 11 s on 4 vCPUs (AMD EPYC).", "r²SCAN single point (23 atoms, 140 k-points): 14 s on 16 vCPUs (AMD EPYC).", "r²SCAN single point with band energies, 2 runs (23 atoms, 45 k-points): 12 s (bands at 61 k-points) and 16 s (bands at 151 k-points) on 16 vCPUs (AMD EPYC).", "r²SCAN+SOC single point with band energies (23 atoms, 45 k-points, with a search for the band edges over many further k-points): 36 s on 16 vCPUs (AMD EPYC).", "r²SCAN single point with band energies (23 atoms, 45 k-points, bands at 2 k-points): 4 s on 16 vCPUs (AMD EPYC).", "Together these used 45 vCPU-minutes."]}}